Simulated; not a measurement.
{"formula": "Pr3Co4Sn13", "space_group": "Pm-3n", "property": "relaxed structure and formation energy", "method": {"name": "r²SCAN", "program": "our DFT code", "known_error": "On compounds of trivalent lanthanides with 4f in the core in our tests, it missed measured volumes by 1.5% and five formation enthalpies by 0.1 eV per atom on average. Its competing phases and elements may have used any of our builds. Put on one zero, their energies agreed within 0.13 meV per atom in nine of ten, but about one magnetic run in fifty ended in another state."}, "notes": ["A learned potential took the relaxation's first steps, and DFT finished it. No distortion of lower symmetry was looked for, except any that an order of spins or orbitals brings, so the crystal may be unstable against one.", "The values with spin–orbit coupling rest on a further run, with no atom moved. All the others leave it out. The coupling's change in the states at the Fermi level is from a coarse mesh of k-points, which in our tests left it up to 0.06 per eV per atom off.", "The hull is built from a list of measured and predicted phases of these elements, in the same method. Most of those were relaxed by a learned potential and then loosely by DFT, which in a few left the potential's cell as it was.", "The states at the Fermi level are averaged over about 0.1 eV.", "A label such as Sn1 counts that element's sites, in the structure's order.", "The formation energy is relative to double hcp Pr, ferromagnetic fcc Co (lower in r²SCAN than its usual form) and grey Sn.", "Our list of phases has no other structure of this formula, so none was compared.", "Pr is calculated as trivalent, with its 4f electrons held in the core, so their moment and levels are left out. Its PAW file is pslibrary's, regenerated with an added f projector that was set by agreement with VASP.", "Its values with spin–orbit coupling are our DFT code's without it, plus the changes that VASP finds in r²SCAN, since our DFT code can't add it with our PAW files that hold 4f electrons in the core."], "structure": {"cell": {"a": 9.602}, "sites": [["Pr", "6c", 0.25, 0, 0.5], ["Co", "8e", 0.25, 0.25, 0.25], ["Sn", "2a", 0, 0, 0], ["Sn", "24k", 0, 0.1579, 0.3015]], "relaxed_in": "r²SCAN", "before_relaxation": {"source": "a calculated one from the Materials Project", "space_group": "Pm-3n", "cell": {"a": 9.604}, "sites": [["Pr", "6c", 0.25, 0, 0.5], ["Co", "8e", 0.25, 0.25, 0.25], ["Sn", "2a", 0, 0, 0], ["Sn", "24k", 0, 0.1582, 0.3016]]}}, "values": {"formation_energy_eV_per_atom": -0.282, "energy_above_hull_meV_per_atom": 35, "band_gap_eV": 0.0, "states_at_fermi_level_per_eV_per_atom": 0.36, "unenhanced_sommerfeld_coefficient_mJ_per_K2_per_mol_of_atoms": 0.85, "density_g_per_cm3": 8.26, "volume_Å3_per_atom": 22.13, "magnetic_order_without_4f_moments": "none", "formation_energy_with_spin_orbit_eV_per_atom": -0.28, "band_gap_with_spin_orbit_eV": 0.0, "states_at_fermi_level_with_spin_orbit_per_eV_per_atom": 0.36, "dimensions_of_bonding": 3, "is_polar": false, "nearest_neighbours_Å": {"Co–Sn": 2.61, "Sn–Sn": 3.03, "Pr–Sn": 3.32}, "neighbours": {"Pr": "12 Sn (4 at 3.32 and 8 at 3.42 Å) and 4 Co at 3.39 Å", "Co": "6 Sn at 2.61 Å and 3 Pr at 3.39 Å", "Sn1": "12 Sn at 3.27 Å [icosahedron]", "Sn2": "2 Co at 2.61 Å (134° apart), 4 Sn (1 at 3.03, 2 at 3.22 and 1 at 3.27 Å) and 3 Pr (1 at 3.32 and 2 at 3.42 Å)"}, "lowest_mixture_of_other_formulas": [{"formula": "Pr5Sn13", "space_group": "Immm", "share_of_atoms": 0.54, "formation_energy_eV_per_atom": -0.588, "structure_is_by_analogy": true}, {"formula": "Sn", "share_of_atoms": 0.26}, {"formula": "Co", "share_of_atoms": 0.2}], "energy_above_that_mixture_meV_per_atom": 35}, "notes_on_the_results": {"notes": ["The relaxed crystal is itself among the listed phases, one from the Materials Project, and the Materials Project or the COD lists a sample in its space group.", "Holding 4f in the core leaves false steps in formation energy from one lanthanide to the next. The energy above the hull mostly cancels these steps. r²SCAN puts the magnetic metals Cr, Fe and Co too low in energy beside many of their compounds, so one that has been made can seem unstable, most of all where that element is among its competing phases. In our tests, the formation energies of CoSb, Co₂P, Zr₂Co, HfCo₂, FeGe, FeSi and Cr₃Si lay about 0.1 to 0.2 eV per atom above measured ones, but those of Pt's alloys with Cr or Fe (CrPt₃, FePt, FePt₃ and Fe₃Pt) lay about as far below. r²SCAN puts grey tin, the reference for Sn, about 0.1 eV per atom too far below white tin, the metal (against the real difference in Mehl et al., arXiv:2010.07168). So a metal's formation energy can be about 0.1 eV too high for each Sn atom, as our fit to measured intermetallics also finds, with a wide scatter. That changes its energy above the hull only where elemental Sn is a competing phase. A frozen 4f shell overstates the lanthanides' contraction.", "No lower state came from starting with parallel or opposed spins."]}, "run_times": {"relaxation_and_ground_state": ["The learned potential PET-OMat, first guess at the structure, which DFT may not use (40 atoms): 12 s on 4 vCPUs (AMD EPYC).", "Our DFT code, r²SCAN single point, 11 runs: from 11 s (40 atoms, 54 k-points, light settings) to 2.1 min (80 atoms, 32 k-points, spin-polarised, light settings) on 16 vCPUs, summing to 7.8 min.", "Our DFT code, r²SCAN relaxation, 2 runs (40 atoms): 25 s (5×5×5 k-mesh, 2 steps) and 31 s (54 k-points, 5 steps) on 16 vCPUs (Intel Xeon).", "Our DFT code, r²SCAN single point with band energies, 2 runs (40 atoms, 54 k-points, bands at 19 k-points): 18 to 20 s each on 16 vCPUs (AMD EPYC)."]}}